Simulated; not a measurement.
{"formula": "La2Cu4AlSi3", "space_group": "P-4m2", "property": "plasma frequency and Fermi velocity", "method": {"name": "r²SCAN", "program": "The DFT code and BoltzTraP2 26.3.1", "known_error": "In our tests on 28 metals, its plasma frequencies missed the measured ones by 13% in the median and were mostly too high, most of all in the magnets Fe and FeSn, at 1.7 and 2.6 times the measured."}, "notes": ["BoltzTraP2 interpolated the bands from 300 irreducible k-points. The sums over the Fermi surface are at 300 K, without spin–orbit coupling. The plasma frequency is Drude's, unscreened. All electrons are taken to have one mean free path λ, which isn't calculated. Correlations that make electrons heavier are left out."], "values": {"plasma_frequency_eV": 4.59, "rms_fermi_velocity_1e5_m_per_s": 6.43, "resistivity_times_mean_free_path_1e-16_ohm_m2": 15.5, "lowest_plasma_frequency_eV": 3.64, "highest_plasma_frequency_eV": 5.0, "resistivity_times_mean_free_path_along_best_axis_1e-16_ohm_m2": 13.0, "resistivity_times_mean_free_path_along_worst_axis_1e-16_ohm_m2": 25.0}, "structure": {"cell": {"a": 4.136, "c": 10.12}, "sites": [["La", "2g", 0, 0.5, 0.2417], ["Cu", "1a", 0, 0, 0], ["Cu", "1b", 0.5, 0.5, 0], ["Cu", "2g", 0, 0.5, 0.6333], ["Al", "1c", 0.5, 0.5, 0.5], ["Si", "1d", 0, 0, 0.5], ["Si", "2g", 0, 0.5, 0.874]], "relaxed_in": "r²SCAN", "starting_structure": "a calculated one from the Alexandria database"}, "ground_state": {"method": "r²SCAN", "program": "dft", "energy_above_hull_meV_per_atom": 23, "magnetic_order": "none"}, "notes_on_the_results": {"notes": ["The plasma frequency is 5.00 eV in the ab plane and 3.64 along c, with a root mean square of 4.59. On their own k-mesh, these sums have 0.34 states per eV and atom at the Fermi level.", "The resistivity times λ is 13.0 × 10⁻¹⁶ Ω m² in the ab plane and 25.0 along c, with a harmonic mean of 15.5."]}, "run_times": {"this_property": ["r²SCAN single point with band energies (10 atoms, 256 k-points, bands at 56 k-points): 22 s on 4 vCPUs (AMD EPYC).", "r²SCAN single point with band energies, 4 runs (10 atoms, 256 k-points): from 12 s (bands at 300 k-points) to 22 s (bands at 320 k-points) on 16 vCPUs (AMD EPYC), summing to 65 s.", "BoltzTraP2, band interpolation and Boltzmann transport, 3 runs (10 atoms, 5 bands): from 6 s (56 irreducible k-points) to 7 s (300 irreducible k-points) on 4 vCPUs (AMD EPYC), summing to 19 s.", "Together these used 20 vCPU-minutes."]}}